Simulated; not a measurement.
{"film": "amorphous Ga–Zn oxide (Ga:Zn = 1:2)", "defect": "a proton", "series": "Protons in whole cells of amorphous In–Ga–Zn oxides, from film to film", "method": "Plane-wave PAW DFT in our DFT code, at the one k-point (¼, ¼, ¼) and at the film's own fixed lattice. r²SCAN found the structures, with the middle of a smooth cutoff at 330 eV in the searches and then at 540 eV. HSE06, DD-PBE0 and HISS are single points at those structures, at 510 eV. DD-PBE0 has 1/ε∞ = 0.302 of exact exchange, by the film's calculated ε∞, and HISS is a double range-separated hybrid. An even number of electrons was relaxed without spin, and then tested for a lower magnetic state in r²SCAN, but not in the hybrids. \"HSE06, relaxed\" has each structure converged again in HSE06. The search alone was at the k-point (½, ½, ½). A site is named by the metals about its O in the perfect film. The proton was relaxed from three starts on every O, and from more on the lower ones, with no anneal of the film. The hydride was relaxed in holes throughout the cell, and again about the lowest. A minimum or a hop wasn't kept if its atoms that move over 0.5 Å are 20 or more, and form a chain across the cell, and so join their own images. A glass can relax for good when it's disturbed. So at low or limiting minima the defect was undone and the film relaxed, and any gain of over 0.05 eV was added back there, and at each minimum that is nearer to that film than to the first. That test can miss a gain, so a low site may still owe some of its depth to one. It can also find a gain that a form hadn't taken, which puts that form too high. At −1, H was also searched throughout the cell as a hydroxyl beside two electrons that metals trap, mostly by drawing two metals together as the O between them made way. That search was at (¼, ¼, ¼), and passed over any form whose undoing left the glass itself lower. Each such form has its own correction for images. It had no hops, so how fast it arises is unknown. Hops between those minima were then tried in rounds, the likeliest to carry the flow first, by nudged elastic bands or from guessed saddles, and each saddle was converged and relaxed down both sides. It gets the lesser of their gains, and lies no lower than either. A converged elastic band also joins its own ends, at its top, and a low one that failed to was run longer, with twice the images. A band can step over a narrow saddle or a gain, or pass through a minimum or a hop that spans the cell, and so may join its ends too low. The search paired only minima whose O lie within 3.5 Å in the perfect film, and tried at most two hops between two O. But the film can shift two O together, so a last stage also allowed pairs whose O lie further apart, and any hop that was guessed to be low. It tried those that were likely to lower the way across, in up to six rounds. The long-range barrier is the top of the lowest way that was found from a site to its own periodic image, over the cell's lowest site, without the zero-point energy. The diffusivity D is that of one defect in equilibrium on the whole periodic network, as the mean of three axes. The search aims at the lowest way in any direction, so D is often that of one channel, which repeats from cell to cell. Rates are from harmonic transition-state theory with quantum modes and no thermal expansion, times Skodje and Truhlar's tunnelling factor for a parabolic barrier. A prefactor is one saddle's rate divided by exp(−barrier/kT), so it includes the zero-point energy, which the barrier leaves out. Every method's rate has r²SCAN's prefactor, in which any other mode within 15 cm⁻¹ of zero counts as 15. The modes are the whole cell's, at the search's settings. A site's share of the time includes its vibrations' free energy, and a rate from the lowest site counts only for that site's share. Only the sites and saddles that matter most were converged at 540 eV, and have their own hybrids and modes. The rest keep the search's energies, moved as those moved on average, though a hybrid can reorder them by a few tenths of an eV. A linear fit of ours, of the hybrids' energies to interatomic distances, then picked any further minima of charge +1 that a hybrid might put under the lowest, and up to three of those were converged too. One was passed over if it lay in another relaxed film, or if its own or a neighbour's undoing showed a gain in r²SCAN, or by that fit one of over half its depth in a hybrid. No value is the fit's. It also picked saddles to converge, where their assumed heights made a hybrid's way across seem too low or too high. A step's free energy is never taken as lower than that of either end. Where unconverged minima more than halved D in that way, the weightiest were converged too. A missed hop would make D too low, and a missed deeper site too high. A real film also has rarer and deeper sites than one cell, and other defects that trap, so fewer defects should move more slowly there. A formation energy has the Fermi level at the same method's conduction edge, with the atoms at rest, counts O from ½O₂ and H from ½H₂, and has Kumagai and Oba's correction for a charge's images, as the mean over the cell's converged structures at that charge. The level is the Fermi level at which the lowest forms that were found at the two charges tie, wherever they lie in the cell. It's counted from that edge, so one in the gap is negative. D at the edge is for the Fermi level at the conduction edge, if the proton freely becomes the cell's lowest hydride or, where that was searched, its lowest hydroxyl beside two trapped electrons, which are assumed not to move. It counts H's own three modes in each. A hydride can in fact hop, which may raise it by several decades where the (+1/−1) level is in the gap, while a lower form at −1 would lower it. In, Ga and Zn count as bonded to O within 2.65, 2.35 and 2.5 Å, and to H within 2.45, 2.2 and 2.25. A bond to O is broken or made if it passes that by 0.15 Å on both sides.", "film's_making": "The film is modelled by 7 cubic, periodic and stoichiometric cells of 156 atoms, with no surface and no hydrogen of their own. A learned potential cooled each from a melt, at 30 K/ps from 1,900 to 700 K, at no pressure. Most compositions were cooled more slowly, but those like this one then tend to crystallise. 1 more of this film's cells was dropped for beginning to crystallise. r²SCAN relaxed the cells to zero pressure, though a cube keeps a shear stress of about 1 GPa, and aged them: it put a vacancy (neutral, and +2) or a proton at each O, or a hydride beside each metal atom, relaxed, undid that and relaxed again, and kept any form that was over 0.04 eV lower with no O–O or metal–metal bond. A wider search can still find lower ones. A sputtered or ALD film isn't made so, and its structure may differ.", "known_errors": "In six cells of different compositions, r²SCAN's search went on with more starts at every O and about 70% more hops, but within its limits on which minima it pairs. That moved the barrier by at most 0.04 eV (3%), and D at 300 °C by at most 0.4 of a decade. An anneal by a learned potential, of 32 ps at up to 900 K, then led to a deeper site in two, by 0.12 and 0.18 eV (9 and 15% of the barrier, and about a decade in D), or in all six, by up to 0.5, if changes that span the cell count. In 14 cells the lowest site and the two weightiest saddles were converged again in a cell eight times as large, in r²SCAN at the lower cutoff and with no new search. The heights of 27 saddles moved by 0.12 eV (root mean square; 9% of the mean barrier), and by up to 0.3, while 1 didn't converge. None of those cells was of lowered density. Some of a site's depth in a hybrid may be a gain of the film's that r²SCAN lacks. The remaining tests were of single hops in such films. At the full cutoff and with opposite finite differences, 12 hops' r²SCAN prefactors moved by 0.08 of a decade (root mean square; 20%), but the harmonic approximation itself wasn't tested. At the same structures, 31 r²SCAN barriers differed in VASP by 0.05 eV (root mean square; 6%). Against the RPA at the same structures, 36 barriers of defects with H were on average 12% lower in r²SCAN, and 7 to 8% in HSE06 and DD-PBE0, while HISS's scattered by 12%. For 24 of bare vacancies, the root mean square difference was 5% in HSE06 and DD-PBE0, 10% in r²SCAN and 14% in HISS.", "lab_check": "For H⁺ in crystalline In₂O₃, HSE06's diffusivity at 450 °C was 6 times the measured one, within our bar of 30 times, but its activation energy was 44% (0.21 eV) too high, which misses our bar of 25%. In amorphous InGaZnO₄, HSE06's diffusivity (a geometric mean of eight cells) was off from four measured ones by a factor of 12 (from the logarithms' root mean square), within the bar of 30, being about 12 times too low at 100 °C and 19 times too high at 400. Its activation energy was 54% (0.44 eV) over the slope through those four, which misses the bar of 25%, and the other methods' were 46 to 68% over. The search was widened after the first comparison, in which HSE06 had a factor of 14 and 61%. The four are from one study, by way of a later paper's figure, of films rich in H whose ratio we took to be 1:1:1, and don't lie on one line: deuterium's slope up to 200 °C is 0.89 eV, and H's from 300 °C is 1.29. In crystalline ZnO, where we set no bar as measured slopes disagree, HSE06's diffusivity at 300 °C was about 85 times two measured ones, which traps may lower. Models of films' anneals and transistors' drift that were built on like calculations have missed their tests against measurements.", "cell": {"name": "cell 5", "atoms": "Ga24 Zn48 O84", "side_Å": 12.67, "film's_density_g/cm³": 5.14, "defects_per_cm³": "5e+20"}, "search": "384 relaxations and 376 tried hops (16 of them in the last stage) gave 363 minima and 337 saddles that were kept. Of those, 7 sites and 16 tops were converged at 540 eV and kept, which in r²SCAN at 300 °C have 99% of the defect's time and 69% of the resistance. The main ones are given.", "lowest_sites": [{"site": "O 83 (GaZn2)", "hydrogen": [{"nearest_O_Å": 0.987, "next_O_Å": 1.78, "between_those_O_Å": 2.73, "nearest_O's_metals": "Ga at 1.85 Å (4 O), Zn at 1.87 Å (4 O)", "Bader_charge_e": 0.64}], "film's_change": {"furthest_move": "Zn by 1.51 Å", "move_over_0.5_Å": "2 Zn", "bonds_broken": "2 Zn–O", "bonds_made": "2 Zn–O"}, "over_the_lowest_eV": {"r²SCAN": 0.0, "HSE06": 0.0, "DD-PBE0": 0.0, "HISS": 0.0, "HSE06, relaxed": 0.0}, "share_of_the_defect's_time_in_r²SCAN": {"100 °C": "84%", "400 °C": "65%"}}, {"site": "O 83 (GaZn2)", "hydrogen": [{"nearest_O_Å": 0.98, "next_O_Å": 1.95, "between_those_O_Å": 2.87, "nearest_O's_metals": "Ga at 1.87 Å (4 O), Zn at 1.89 Å (4 O)", "Bader_charge_e": 0.63}], "film's_change": {"furthest_move": "Zn by 0.86 Å", "move_over_0.5_Å": "1 Zn", "bonds_broken": "1 Zn–O", "bonds_made": "1 Zn–O"}, "over_the_lowest_eV": {"r²SCAN": 0.03, "HSE06": 0.04, "DD-PBE0": 0.03, "HISS": 0.02, "HSE06, relaxed": 0.04}, "share_of_the_defect's_time_in_r²SCAN": {"100 °C": "7%", "400 °C": "9%"}}], "lowest_way_across_in_r²SCAN": {"steps": 24, "sites": "O 94 (Ga2Zn), O 91 (GaZn2), O 113 (GaZn2), O 129 (GaZn3), O 73 (GaZn2), O 147 (Zn4), O 126 (GaZn2), O 128 (Ga3), O 117 (GaZn2), O 76 (GaZn3), O 142 (GaZn3), O 112 (GaZn3), O 121 (GaZn3), O 94 (Ga2Zn)"}, "limiting_steps": [{"step": "the proton turns on its O", "top": "a saddle", "sites": ["Ga2Zn"], "H_moves_Å": 1.8, "film's_change": {"furthest_move": "O by 0.50 Å"}, "hydrogen": [{"nearest_O_Å": 0.97, "next_O_Å": 2.2, "between_those_O_Å": 2.99, "nearest_O's_metals": "Ga at 1.90 Å (4 O), Ga at 1.92 Å (4 O)", "Bader_charge_e": 0.58}], "atoms_within_3.5_Å_of_the_moving_H_xyz": "H 0.00 0.00 0.00; O -0.57 0.51 -0.59; Zn -0.05 -1.95 0.98; O 0.19 -0.35 2.16; Ga -0.03 2.32 -0.40; Ga -2.37 -0.16 -0.47; O -1.89 -1.90 0.03; O 0.86 -2.52 -0.63; O 1.67 2.41 -1.07; O -0.19 2.85 1.33; Zn -0.20 1.41 2.81", "imaginary_wavenumber_cm⁻¹": 345, "over_the_lowest_site_eV": {"r²SCAN": 1.29, "HSE06": 1.32, "DD-PBE0": 1.3, "HISS": 1.25, "HSE06, relaxed": 1.32}, "prefactor_from_r²SCAN's_lowest_site_THz": {"100 °C": 1.5, "200 °C": 1.9, "300 °C": 2.1, "400 °C": 2.3}, "share_of_the_network's_resistance_in_r²SCAN": {"100 °C": "43%", "400 °C": "24%"}}, {"step": "the proton moves to another O", "top": "a saddle", "sites": ["GaZn3", "Ga2Zn2"], "H_moves_Å": 1.84, "film's_change": {"furthest_move": "Zn by 0.63 Å", "move_over_0.5_Å": "1 Zn", "bonds_made": "1 Zn–O"}, "hydrogen": [{"nearest_O_Å": 1.126, "next_O_Å": 1.33, "between_those_O_Å": 2.45, "nearest_O's_metals": "Ga at 1.88 Å (4 O), Zn at 2.02 Å (4 O), Zn at 2.03 Å (4 O)", "Bader_charge_e": 0.6}], "atoms_within_3.5_Å_of_the_moving_H_xyz": "H 0.00 0.00 0.00; O -0.45 -0.47 -0.92; O 0.59 0.43 1.11; Zn 0.17 -2.02 0.23; Ga 0.18 2.27 0.31; Ga 0.75 0.06 -2.25; O 1.08 1.65 -1.39; Zn -1.12 0.36 2.13; O -1.27 -1.72 1.52; Zn -2.42 -0.22 -1.37; O -1.33 2.13 1.29; Zn 2.11 -0.34 2.07; O 1.94 -2.11 1.04; O 2.10 -1.26 -2.20", "imaginary_wavenumber_cm⁻¹": 377, "over_the_lowest_site_eV": {"r²SCAN": 1.36, "HSE06": 1.39, "DD-PBE0": 1.4, "HISS": 1.44, "HSE06, relaxed": 1.38}, "prefactor_from_r²SCAN's_lowest_site_THz": {"100 °C": 22.0, "200 °C": 13.0, "300 °C": 9.7, "400 °C": 7.7}, "share_of_the_network's_resistance_in_r²SCAN": {"100 °C": "10%", "400 °C": "8%"}}, {"step": "the proton moves to another O, with its O–H bond whole at the top", "top": "a saddle", "sites": ["GaZn3", "GaZn3"], "H_moves_Å": 1.54, "film's_change": {"furthest_move": "Zn by 0.79 Å", "move_over_0.5_Å": "1 Zn", "bonds_broken": "1 Zn–O", "bonds_made": "2 Ga–O and 2 Zn–O"}, "hydrogen": [{"nearest_O_Å": 1.004, "next_O_Å": 1.66, "between_those_O_Å": 2.59, "nearest_O's_metals": "Ga at 1.93 Å (5 O), Zn at 2.02 Å (5 O), Zn at 2.05 Å (4 O)", "Bader_charge_e": 0.61}], "atoms_within_3.5_Å_of_the_moving_H_xyz": "H 0.00 0.00 0.00; O 0.11 -0.96 -0.27; O -0.91 1.38 0.13; Zn -1.69 -0.59 -1.11; Zn 0.42 1.52 1.55; Ga 0.53 -2.12 1.21; O 0.59 -0.35 2.42; Zn 1.28 -1.01 -1.96; O 2.10 1.91 0.53; O 2.83 -0.77 -0.90; O -3.07 -0.61 0.26; Zn -2.78 1.33 0.90; O -2.39 0.56 -2.43; Ga 3.40 0.65 0.07; Zn 1.42 2.91 -1.29", "imaginary_wavenumber_cm⁻¹": 36, "over_the_lowest_site_eV": {"r²SCAN": 1.3, "HSE06": 1.35, "DD-PBE0": 1.37, "HISS": 1.41}, "prefactor_from_r²SCAN's_lowest_site_THz": {"100 °C": 6.7, "200 °C": 6.4, "300 °C": 6.2, "400 °C": 6.0}, "share_of_the_network's_resistance_in_r²SCAN": {"100 °C": "6%", "400 °C": "7%"}, "notes": ["Here, a run in relaxed HSE06 failed."]}, {"step": "the proton moves to another O", "top": "a saddle", "sites": ["GaZn3", "Ga2Zn"], "H_moves_Å": 1.11, "film's_change": {"furthest_move": "O by 0.69 Å", "move_over_0.5_Å": "1 O", "bonds_broken": "1 Zn–O", "bonds_made": "1 Zn–O"}, "hydrogen": [{"nearest_O_Å": 1.188, "next_O_Å": 1.24, "between_those_O_Å": 2.43, "nearest_O's_metals": "Ga at 1.91 Å (4 O), Zn at 1.96 Å (4 O), Zn at 2.26 Å (4 O)", "Bader_charge_e": 0.62}], "atoms_within_3.5_Å_of_the_moving_H_xyz": "H 0.00 0.00 0.00; O 0.28 -0.33 1.11; O -0.30 0.25 -1.18; Zn 0.17 -2.08 -0.31; Zn 0.06 1.46 1.88; Ga 0.20 2.03 -1.40; Ga -2.08 -0.28 -1.50; O 0.07 2.75 0.27; O -1.67 -2.09 -1.10; Ga 1.13 -1.51 2.34; O -3.21 0.59 -0.38; O 1.01 -2.96 1.21", "imaginary_wavenumber_cm⁻¹": 638, "over_the_lowest_site_eV": {"r²SCAN": 1.34, "HSE06": 1.36, "DD-PBE0": 1.34, "HISS": 1.3, "HSE06, relaxed": 1.36}, "prefactor_from_r²SCAN's_lowest_site_THz": {"100 °C": 100.0, "200 °C": 54.0, "300 °C": 36.0, "400 °C": 27.0}, "share_of_the_network's_resistance_in_r²SCAN": {"100 °C": "4%", "400 °C": "5%"}, "sets_the_barrier_in": ["r²SCAN", "HSE06", "DD-PBE0", "HSE06, relaxed"]}, {"step": "the proton moves to another O", "top": "a saddle", "sites": ["GaZn2", "Ga2Zn"], "H_moves_Å": 1.19, "film's_change": {"furthest_move": "Zn by 0.38 Å", "bonds_broken": "1 Zn–O"}, "hydrogen": [{"nearest_O_Å": 1.214, "next_O_Å": 1.28, "between_those_O_Å": 2.47, "nearest_O's_metals": "Ga at 1.88 Å (4 O), Ga at 1.89 Å (4 O)", "Bader_charge_e": 0.62}], "atoms_within_3.5_Å_of_the_moving_H_xyz": "H 0.00 0.00 0.00; O -0.68 0.98 0.21; O 0.49 -1.19 0.10; Zn -0.33 -0.97 1.95; Ga -2.52 0.57 0.42; Zn -1.09 -2.31 -0.58; O -2.15 -1.20 0.98; Ga -0.24 2.78 0.55; Ga 1.84 -1.96 -1.03; O -1.36 -1.71 -2.35; O -0.10 0.41 3.29; O 1.78 -1.06 -2.60; Zn -2.04 0.02 -2.69; O 1.45 3.10 -0.12", "imaginary_wavenumber_cm⁻¹": 1090, "over_the_lowest_site_eV": {"r²SCAN": 1.24, "HSE06": 1.28, "DD-PBE0": 1.31, "HISS": 1.38, "HSE06, relaxed": 1.28}, "prefactor_from_r²SCAN's_lowest_site_THz": {"100 °C": 130.0, "200 °C": 50.0, "300 °C": 28.0, "400 °C": 20.0}, "share_of_the_network's_resistance_in_r²SCAN": {"100 °C": "0%", "400 °C": "1%"}, "sets_the_barrier_in": ["HISS"]}], "long-range_barrier_eV": {"r²SCAN": 1.34, "HSE06": 1.36, "DD-PBE0": 1.34, "HISS": 1.38, "HSE06, relaxed": 1.36}, "its_range_across_methods": {"eV": 0.04, "percent_of_their_mean": 3}, "that_barrier_plus_the_lowest_site's_formation_energy_eV": {"r²SCAN": 0.51, "HSE06": 0.79, "DD-PBE0": 1.28, "HISS": 1.17, "HSE06, relaxed": 0.8}, "level_(+1/−1)_between_the_lowest_forms,_with_H⁻_alone_at_−1,_from_the_conduction_edge_eV": {"r²SCAN": 0.36, "HSE06": 0.16, "DD-PBE0": -0.35, "HISS": -0.21, "HSE06, relaxed": 0.15}, "that_level_with_the_lower_of_H⁻_and_a_hydroxyl_beside_two_trapped_electrons_eV": {"r²SCAN": 0.28, "HSE06": 0.06, "DD-PBE0": -0.44, "HISS": -0.27, "HSE06, relaxed": 0.04}, "methods_agree_on_that_one's_sign": false, "diffusivity": {"100 °C": {"log10_of_D_in_cm²/s": {"r²SCAN": -19.3, "HSE06": -19.7, "DD-PBE0": -19.6, "HISS": -19.5, "HSE06, relaxed": -19.7}, "range_in_decades": 0.4, "log10_of_D_at_the_edge": {"r²SCAN": -19.3, "HSE06": -19.7, "DD-PBE0": -31.4, "HISS": -26.9, "HSE06, relaxed": -19.7}, "proton's_over_deuteron's_in_r²SCAN": 1.7}, "200 °C": {"log10_of_D_in_cm²/s": {"r²SCAN": -15.6, "HSE06": -15.9, "DD-PBE0": -15.8, "HISS": -15.9, "HSE06, relaxed": -15.9}, "range_in_decades": 0.3, "log10_of_D_at_the_edge": {"r²SCAN": -15.6, "HSE06": -15.9, "DD-PBE0": -25.2, "HISS": -21.8, "HSE06, relaxed": -15.9}, "proton's_over_deuteron's_in_r²SCAN": 1.6}, "300 °C": {"log10_of_D_in_cm²/s": {"r²SCAN": -13.2, "HSE06": -13.4, "DD-PBE0": -13.4, "HSE06, relaxed": -13.4}, "range_in_decades": 0.3, "log10_of_D_at_the_edge": {"r²SCAN": -13.2}, "proton's_over_deuteron's_in_r²SCAN": 1.6}, "400 °C": {"log10_of_D_in_cm²/s": {"r²SCAN": -11.5, "HSE06": -11.7, "DD-PBE0": -11.7, "HISS": -11.9, "HSE06, relaxed": -11.7}, "range_in_decades": 0.4, "log10_of_D_at_the_edge": {"r²SCAN": -11.5, "HSE06": -11.8, "DD-PBE0": -18.3, "HISS": -16.0, "HSE06, relaxed": -11.8}, "proton's_over_deuteron's_in_r²SCAN": 1.5}}, "Arrhenius_fit_of_D": {"activation_energy_eV": {"r²SCAN": 1.29, "HSE06": 1.33, "DD-PBE0": 1.31, "HISS": 1.26, "HSE06, relaxed": 1.33}, "log10_of_D0_in_cm²/s": {"r²SCAN": -1.8, "HSE06": -1.7, "DD-PBE0": -1.9, "HISS": -2.5, "HSE06, relaxed": -1.7}}, "notes": ["The defect was undone at 72 minima of charge +1, and the film gained under 0.05 eV at each.", "At 1 of the converged sites and tops the run in relaxed HSE06 failed or moved away, so the HSE06 single point stands in, plus the others' mean change on relaxing."], "run_times": ["rough r²SCAN relaxations of a search, in our DFT code, 66 runs (156 atoms): 35 to 459 s each on 4 vCPUs (AMD EPYC, Intel Xeon).", "rough r²SCAN searches for saddles, from guesses or nudged elastic bands, with their descents, in our DFT code, 358 runs (157 atoms): 76 to 3,792 s each on 4 vCPUs (AMD EPYC, Intel Xeon).", "rough r²SCAN nudged elastic bands with twice the images, and their saddles and descents, in our DFT code, 2 runs (157 atoms): 361 to 1,285 s each on 8 vCPUs (AMD EPYC).", "rough r²SCAN searches for saddles, from guesses or nudged elastic bands, with their descents, in our DFT code, 16 runs (157 atoms): 56 to 297 s each on 8 vCPUs (AMD EPYC).", "rough r²SCAN relaxations of a search, in our DFT code, 12 runs (156 atoms): 26 to 57 s each on 8 vCPUs (AMD EPYC, Intel Xeon).", "r²SCAN relaxation and single point, in our DFT code, 7 runs (157 atoms): 137 to 510 s each on 8 vCPUs (AMD EPYC, Intel Xeon).", "single points in HSE06, DD-PBE0, HISS, with the search for lower states, in our DFT code, 23 runs (157 atoms): 36 to 74 s each on one H100.", "HSE06 relaxation and single point, in our DFT code, 7 runs (157 atoms): 21 to 28 s each on one H100.", "the whole cell's rough r²SCAN force constants, by finite differences, in our DFT code, 23 runs (157 atoms): 104 to 147 s each on one H100.", "r²SCAN saddle search and single point, in our DFT code, 16 runs (157 atoms): 174 to 934 s each on 8 vCPUs (AMD EPYC, Intel Xeon).", "HSE06 saddle search and single point, in our DFT code, 15 runs (157 atoms): 23 to 44 s each on one H100.", "the molecule H₂ in each method, in our DFT code (2 atoms): 42 s on one H200."]}